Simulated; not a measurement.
{"formula": "Ba4PtTi2O10", "space_group": "Cmce", "property": "point defect", "of": {"defect": "O vacancy", "site": ["O", "8f", 0, 0.2302, 0.351]}, "method": {"name": "r²SCAN supercell at one k-point, searched from several starting structures in PBEsol, corrected for its size, and set against HSE06's band edges", "program": "VASP 6.6.1, with our DFT code for the band edges and the permittivity, and pydefect 0.10.1 for the correction", "known_error": "Seven anion vacancies' levels were 0.6 eV from measured ones on average; formation energies were 0.5 eV off for Schottky and Frenkel pairs, nearly all in halides, and a like calculation of neutral oxygen vacancies was 0.8 eV off."}, "notes": ["The remaining notes are on the crystal's structure and ground state.", "In our tests on compounds of Rh, Ir, Pd, Pt or Au with oxygen or a halogen, the gap in r²SCAN was typically 30 to 50% narrower than HSE06's, which may itself be too wide.", "With spin–orbit coupling a gap in r²SCAN is usually too narrow, so it needn't be nearer the real one than the gap without."], "caution": "Some of these results are doubtful; see the notes after them.", "values": {"host_band_gap_eV": 3.71, "stable_charges": [2, 1, 0], "further_charges_may_be_stable": true, "transition_levels": [{"charges": "+2/+1", "above_valence_band_eV": 2.3, "below_conduction_band_eV": 1.41}, {"charges": "+1/0", "above_valence_band_eV": 2.36, "below_conduction_band_eV": 1.35}], "formation_energy_with_fermi_level_at_valence_band_top_eV": {"+2": -1.36, "+1": 0.94, "0": 3.3}, "formation_energy_with_fermi_level_in_mid_gap_eV": 2.35, "growth_for_these_energies": {"favours_the_defect": "most", "chemical_potentials_from_elements_at_0_K_eV": {"O": -1.61}, "in_equilibrium_with": ["elemental Pt", "solid Ba₂TiO₄ from the Materials Project"]}, "opposite_growth": {"chemical_potentials_from_elements_at_0_K_eV": {"O": -1.1}, "in_equilibrium_with": ["O₂ gas at 1000 K and 1 bar"], "adds_to_formation_energy_eV": 0.51}, "unpaired_electrons": {"+2": 0, "+1": 1, "0": 0}, "capture_of_a_carrier": {"charge_before": 1, "captures": "hole", "zero_phonon_line_eV": 2.3, "relaxation_energy_eV": 1.41, "mean_phonon_energy_meV": 49, "huang_rhys_factor": 29.1, "classical_barrier_to_nonradiative_capture_eV": 0.14, "emission_peak_if_radiative_eV": 0.89, "emission_width_at_300_K_eV": 0.72}}, "structure": {"cell": {"a": 5.786, "b": 13.403, "c": 13.134}, "sites": [["Ba", "8f", 0, 0.0306, 0.3593], ["Ba", "8f", 0, 0.2346, 0.1049], ["Pt", "4a", 0, 0, 0], ["Ti", "8f", 0, 0.1368, 0.8444], ["O", "8e", 0.25, 0.3767, 0.25], ["O", "8f", 0, 0.0352, 0.151], ["O", "8f", 0, 0.2302, 0.351], ["O", "16g", 0.2251, 0.1095, 0.9615]], "relaxed_in": "r²SCAN", "starting_structure": "a calculated one from the Materials Project"}, "ground_state": {"method": "r²SCAN", "program": "our DFT code", "energy_above_hull_meV_per_atom": 0, "magnetic_order": "none"}, "notes_on_the_results": {"notes": ["Charges from +2 to 0 were calculated, in a supercell of 102 atoms whose images lie 11.0 Å apart. There, at one mean-value k-point, away from Γ, VASP relaxed seven defect structures with PBEsol, and then, with r²SCAN, the best at each charge that the defect held. A relaxation stops, often at its first step in the second functional, once it is predicted to gain under 4 meV more in the first or 8 meV in the second, and that gain is counted. One that runs out of steps may have up to 50 meV left. The size correction (after Kumagai and Oba) uses a static permittivity of 17 to 35 by axis. Of three sites it is on the one that is lowest at a charge of +2, by 0.27 and 0.92 eV in PBEsol. Its other charges were started only there, and on another site its levels may differ. Of the four sites that O has, only three were calculated.", "Aligned by the mean electrostatic potential, HSE06's valence-band top lies 0.85 eV below r²SCAN's, and its conduction-band bottom 0.46 eV above r²SCAN's, whose gap is 2.40 eV with the supercell's settings. These values leave out spin–orbit coupling, which narrows the ground state's gap by 0.11 eV. Unless it is said below, a deep level stays put while those edges move, so its depth changes by that edge's shift.", "At a charge of +2, its nearest Ti (at first 1.78 Å away) moves about 0.35 Å outwards. At a charge of +1, with one unpaired electron and 78% of the atoms' spin on one Pt and one O, its nearest Ti (at first 1.78 Å away) moves about 0.45 Å outwards. At a charge of 0, its nearest Ti (at first 1.78 Å away) moves about 0.6 Å outwards.", "At a charge of +1 the defect can capture a hole from the valence-band top, which frees 2.30 eV. The atoms then move, by 3.0 amu^½ Å in mass-weighted distance, and give 1.41 eV to phonons, so the emission peaks at 0.89 eV. Of that relaxation, 0.21 eV is the correction for the cell's size, mostly for the ions' polarisation beyond it. The motion and its forces are only those within the cell. By the forces that set off that motion, the phonons' mean energy is 49 meV, and so the Huang–Rhys factor is 29. That makes the band 0.62 eV wide at half its height in the cold, and 0.72 eV at 300 K. The two states' parabolas cross 0.14 eV up, which is the classical barrier to capture without light. Any error in HSE06's gap passes into these energies. Stiff modes rule the phonons' mean energy, so the Huang–Rhys factor is a lower bound. The hole is taken from its band's edge, though by this method it first traps itself in this crystal, by 0.55 eV, which would lower the zero-phonon line by as much. In our tests in GaN, this method's emission peaks were 0.15 to 0.9 eV too low.", "No run was made at a negative charge, since the search stops where PBEsol shows no level of the defect's own for more electrons, so such a state isn't ruled out.", "O₂ is taken as no richer than at 1000 K and 1 bar, and all else is at 0 K. With the Fermi level less than 0.68 eV above the valence-band top its energy is below zero, so it would form until it had pushed the Fermi level back.", "The charge +1 is stable by only 0.03 eV, which is within this method's error, so it may not be stable at all. In such a compound of Pt and Ti, HSE06's gap may be too wide as well as too narrow, and the levels' depths err with it. The edges' error also passes into the formation energies of charged states, and of those with a shallow or localised carrier.", "The remaining notes are on the crystal's structure and ground state.", "The ground state's band edges weren't searched for again with spin–orbit coupling, so its gap with that may be too wide."]}, "run_times": {"this_property": ["Our DFT code, HSE06 single point with band energies (34 atoms, 24 k-points, bands at 1 k-point): 3.3 min on 32 vCPUs (AMD EPYC).", "Our DFT code, r²SCAN single point with band energies (34 atoms, 75 k-points, bands at 4 k-points): 15 s on 16 vCPUs (AMD EPYC).", "Our DFT code, r²SCAN DFPT Γ-point phonons, permittivity and Born charges with their ground state (34 atoms, 30 k-points, further k-points of its own for the field's response): 3.3 min on 16 vCPUs (AMD EPYC).", "pydefect, finite-size charge corrections, 10 runs: 3 to 4 s each on 4 vCPUs (AMD EPYC), summing to 32 s.", "Its runs, timed or not, include those on the perfect crystal, and any on an element, but not those behind its hull of competing phases."]}}